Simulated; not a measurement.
{"formula": "Ba4Ag3Te", "space_group": "Pm", "property": "magnetic moments under pressure", "method": {"name": "r²SCAN, from cells of slightly less and more volume with the shape and atoms relaxed, at 0 K", "program": "dft", "known_error": "In our tests of r²SCAN on three strongly magnetic metals, the net moment's fall with pressure was within 12% of the measured one in two of them, but three times too small in YFe₂, and in 29 crystals whose d ln m/d ln V was 1 or more, another meta-GGA found no magnetic order in half, and typically differed by a factor of two in the rest."}, "notes": ["The values leave out spin–orbit coupling."], "caution": "The crystal's structure or ground state is in some doubt; see the notes after the results.", "values": {"log_moment_slope_with_log_volume": 2.81, "hydrostatic_bulk_modulus_GPa": 23.5}, "structure": {"cell": {"a": 6.693, "b": 5.083, "c": 8.846, "beta": 90.91}, "sites": [["Ba", "1a", 0, 0, 0], ["Ba", "1a", 0.2129, 0, 0.5162], ["Ba", "1b", 0.4908, 0.5, 0.8798], ["Ba", "1b", 0.6938, 0.5, 0.377], ["Ag", "1a", 0.5281, 0, 0.145], ["Ag", "1a", 0.7307, 0, 0.6613], ["Ag", "1b", 0.9571, 0.5, 0.7222], ["Te", "1b", 0.1821, 0.5, 0.2377]], "relaxed_in": "r²SCAN", "starting_structure": "a calculated one from the Open Quantum Materials Database"}, "ground_state": {"method": "r²SCAN", "program": "dft", "energy_above_hull_meV_per_atom": 104, "magnetic_order": "ferromagnetic", "kind_of_order_is_decided_in_this_method": false}, "notes_on_the_results": {"notes": ["With 2% less and more volume (steps of 0.02 in ln V), and the shape and atoms relaxed, in the same magnetic order, the pressure changes by +0.50 and −0.44 GPa, which is a bulk modulus of 23.5 GPa. Each 1% of volume changes a by 0.41%, b by 0.25% and c by 0.33%, and the angles too.", "The integral of the spin density's size, which is 0.07 μB per atom, changes by −5.07% when squeezed and by +6.16% when stretched, so d ln m/d ln V is 2.81. The net moment changes by +0.006 and −0.006 μB per formula unit.", "The remaining notes are on the crystal's structure and ground state.", "The magnetic order is undecided, since no order with opposed spins was tried. DFT often gives a metal weak moments that the real one lacks, so this one's may not be real."]}, "run_times": {"this_property": ["r²SCAN relaxation in a fixed cell, 7 runs (8 atoms, 280 k-points, spin-polarised): from 45 s (2 steps) to 6.0 min (3 steps) on 16 vCPUs, summing to 23 min."]}}